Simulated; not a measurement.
{"formula": "CaC2O4", "space_group": "Pmna", "property": "surface energy and band edges", "of": {"face": "(1 0 0)", "termination": "2 O, with C at 0.56 Å beneath it as cut"}, "method": {"name": "r²SCAN on a slab, with HSE06 for the band edges that are marked so", "program": "dft", "known_error": "In our tests on ten faces, ionisation energies were on average 0.4 eV off in HSE06 and 0.8 in r²SCAN, and up to 1.1 and 1.7 too low (MgO), and seven faces' affinities 0.3 and 0.4 eV off on average, and up to 0.9 and 1.2; the surface energy is untested."}, "notes": ["The band edges are the crystal's own, and leave out the face's states in the gap.", "The cut breaks 6.8 Ca–O (2.45 Å) bonds per nm², for the two new faces together.", "The slab is bare and stoichiometric. A learned potential (PET-OMat) chose its cut and starting positions, from which r²SCAN relaxed it, with its middle held. A reconstruction may have been missed.", "The remaining notes are on the crystal's structure and ground state.", "The gap in r²SCAN is typically 20 to 30% too narrow, by our tests."], "caution": "The crystal's structure or ground state is in some doubt; see the notes after the results.", "values": {"surface_energy_J_per_m2": 0.28, "ionisation_energy_eV": 7.4, "electron_affinity_eV": 3.81, "ionisation_energy_hse06_eV": 8.3, "electron_affinity_hse06_eV": 3.37, "gap_at_face_eV": 3.39, "filled_surface_states_above_valence_top_eV": 0.2, "tensile_surface_stress_averaged_over_directions_N_per_m": 0.7, "outer_atoms_move_out_from_slab_middle_A": {"O": -0.07}}, "structure": {"cell": {"a": 7.375, "b": 6.198, "c": 9.56}, "sites": [["Ca", "4h", 0, 0.0911, 0.1797], ["C", "4e", 0.3943, 0, 0], ["C", "4h", 0, 0.4335, 0.9307], ["O", "4h", 0, 0.2311, 0.9459], ["O", "4h", 0, 0.4667, 0.182], ["O", "8i", 0.1815, 0.0502, 0.3872]], "relaxed_in": "r²SCAN", "starting_structure": "a calculated one from the Materials Project", "slab": {"atoms": 84, "thickness_A": 22.1, "surface_cell": {"a": 6.2, "b": 9.56, "gamma": 90.0}}}, "ground_state": {"method": "r²SCAN", "program": "dft", "energy_above_hull_meV_per_atom": 70, "magnetic_order": "none"}, "notes_on_the_results": {"notes": ["The remaining notes are on the crystal's structure and ground state.", "The crystal's relaxation began in space group P2/m with 28 atoms in the primitive cell, and ended within 0.03 Å of the higher symmetry of space group Pmna.", "Learned potentials relaxed some other structures of this formula and put them higher, and DFT didn't calculate them, so one may still be lower."]}, "run_times": {"this_property": ["The learned potential PET-OMat, first guess at the structure, which DFT may not use (28 atoms): 14 s on 4 vCPUs (AMD EPYC).", "The learned potential PET-OMat, screening and relaxations of candidate slabs, 4 runs: from 12 s (at most 128 atoms) to 15 min (at most 128 atoms, 12 faces) on 16 vCPUs, summing to 22 min.", "r²SCAN relaxation in a fixed cell, 7 runs (cell with vacuum): from 30 s (56 atoms, 6 k-points, 5 steps) to 8.6 min (224 atoms, 12 k-points, 7 steps) on 16 vCPUs (AMD EPYC), summing to 19 min.", "r²SCAN single point, 9 runs: from 8 s (28 atoms, 48 k-points) to 6.3 min (224 atoms, 18 k-points, cell with vacuum) on 16 vCPUs (AMD EPYC), summing to 15 min.", "r²SCAN single point, 3 runs: from 12 s (28 atoms, 36 k-points) to 47 s (56 atoms, 4 k-points, cell with vacuum) on 4 vCPUs (AMD EPYC), summing to 1.7 min.", "r²SCAN single point with band energies, 2 runs (84 atoms, 12 k-points, cell with vacuum): 68 s (bands at 16 k-points) and 80 s (bands at 17 k-points) on 16 vCPUs (AMD EPYC).", "r²SCAN single point with band energies, 2 runs (28 atoms, bands at 1 k-point): 10 s (12 k-points) and 16 s (24 k-points) on 4 vCPUs (AMD EPYC).", "HSE06 single point with band energies (28 atoms, 12 k-points, bands at 1 k-point): 18 s on 16 vCPUs (AMD EPYC).", "HSE06 single point, 2 runs (56 atoms, 4 k-points, cell with vacuum): 12 to 13 min each on 16 vCPUs (AMD EPYC).", "HSE06 single point (140 atoms, 4 k-points, cell with vacuum): 14 min on 16 vCPUs (AMD EPYC).", "Together these used 27 vCPU-hours.", "These runs were for 3 cuts of its faces together."]}}